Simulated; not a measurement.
{"formula": "CaPd2Sn", "space_group": "Pmmn", "property": "plasma frequency and Fermi velocity", "method": {"name": "r²SCAN", "program": "The DFT code and BoltzTraP2 26.3.1", "known_error": "In our tests on 28 metals, its plasma frequencies missed the measured ones by 13% in the median and were mostly too high, most of all in the magnets Fe and FeSn, at 1.7 and 2.6 times the measured."}, "notes": ["BoltzTraP2 interpolated the bands from 1400 irreducible k-points. The sums over the Fermi surface are at 300 K, without spin–orbit coupling. The plasma frequency is Drude's, unscreened. All electrons are taken to have one mean free path λ, which isn't calculated. Correlations that make electrons heavier are left out."], "caution": "The crystal's structure or ground state is in some doubt; see the notes after the results.", "values": {"plasma_frequency_eV": 4.87, "rms_fermi_velocity_1e5_m_per_s": 7.14, "resistivity_times_mean_free_path_1e-16_ohm_m2": 15.7, "lowest_plasma_frequency_eV": 3.1, "highest_plasma_frequency_eV": 6.08, "resistivity_times_mean_free_path_along_best_axis_1e-16_ohm_m2": 11.2, "resistivity_times_mean_free_path_along_worst_axis_1e-16_ohm_m2": 28.1}, "structure": {"origin_choice": 2, "cell": {"a": 4.609, "b": 6.882, "c": 5.361}, "sites": [["Ca", "2a", 0.25, 0.25, 0.1689], ["Pd", "4e", 0.25, 0.044, 0.6506], ["Sn", "2b", 0.25, 0.75, 0.3115]], "relaxed_in": "r²SCAN", "starting_structure": "a calculated one from the Alexandria database"}, "ground_state": {"method": "r²SCAN", "program": "dft", "energy_above_hull_meV_per_atom": 21, "magnetic_order": "none"}, "notes_on_the_results": {"notes": ["The plasma frequency is 6.08 eV along a, 4.94 along b and 3.10 along c, with a root mean square of 4.87. On their own k-mesh, these sums have 0.38 states per eV and atom at the Fermi level.", "The resistivity times λ is 11.2 × 10⁻¹⁶ Ω m² along a, 15.1 along b and 28.1 along c, with a harmonic mean of 15.7.", "The remaining notes are on the crystal's structure and ground state.", "The crystal lies 21 meV per atom above another structure of this formula, one built by analogy with a form of EuPd₂Ge, in space group Pna2_1."]}, "run_times": {"this_property": ["r²SCAN single point with band energies (8 atoms, 240 k-points, bands at 84 k-points): 24 s on 4 vCPUs (Intel Xeon).", "r²SCAN single point with band energies, 6 runs (8 atoms, 240 k-points): from 10 s (bands at 216 k-points) to 41 s (bands at 1,400 k-points) on 16 vCPUs, summing to 1.9 min.", "BoltzTraP2, band interpolation and Boltzmann transport, 4 runs (8 atoms, 4 bands): from 6 s (84 irreducible k-points) to 12 s (1,400 irreducible k-points) on 4 vCPUs (AMD EPYC), summing to 32 s.", "Together these used 34 vCPU-minutes."]}}